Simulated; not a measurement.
{"formula": "Bi4Si3O12", "space_group": "I-43d", "property": "the elastic constants, and the bulk, shear and Young's moduli", "method": {"name": "small strains, starting from the crystal as relaxed in BEEF-vdW", "program": "VASP 6.6.1", "run_in": "BEEF-vdW", "as_run": ["VASP strained the relaxed crystal, in BEEF-vdW."], "in_general": "The cell is strained slightly along each independent direction, its atoms are relaxed, and the elastic constants are read from the stresses, in the ground state's own method and magnetic order. The moduli are Hill's means for a dense polycrystal at 0 K. They say how a perfect crystal gives at first, and nothing of when it yields or breaks. Our DFT code, VASP or ABINIT gives the forces and stresses, and our own scripts fit the constants to them. Outside our DFT code they also relax the atoms, and they correct VASP's stress for its cutoff."}, "notes": ["VASP strained the relaxed crystal, in BEEF-vdW."], "values": {"bulk_modulus_in_GPa": 53, "shear_modulus_in_GPa": 49, "Young's_modulus_in_GPa": 112}, "structure": {"cell": {"a": 10.491}, "sites": [["Bi", "16c", 0.0858, 0.0858, 0.0858], ["Si", "12a", 0.375, 0, 0.25], ["O", "48e", 0.0395, 0.1176, 0.6915]], "relaxed_in": "BEEF-vdW", "starting_structure": "a measured one from the Crystallography Open Database"}, "notes_on_the_results": {"notes": ["Elastic constants in GPa (atoms relaxed under strains of about 1%): C₁₁ = 122, C₁₂ = 19.0, C₄₄ = 47.4.", "A polycrystal, by Hill's mean: bulk modulus 53.2 GPa, shear modulus 48.9 GPa, Young's modulus 112 GPa, Poisson's ratio 0.15."]}, "run_times": {"this_calculation": ["The learned potential PET-OMat, finite-difference Hessian to precondition DFT's relaxation, 3 runs (38 atoms): 6 to 8 s each on 4 vCPUs (AMD EPYC), summing to 22 s.", "VASP, BEEF-vdW relaxation in a fixed cell for the elastic constants, 3 runs (38 atoms, 32 k-points): from 5.0 min (2 steps) to 16 min (3 steps) on 32 vCPUs (AMD EPYC), summing to 35 min.", "Together these used 19 vCPU-hours."]}}